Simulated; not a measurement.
{"formula": "Ta3Nb7", "space_group": "C2/m", "property": "orbital make-up of the electronic states", "method": {"name": "r²SCAN, with Löwdin's projections of the states", "program": "our DFT code", "known_error": "In our tests on 61 crystals, our DFT code and VASP agreed within 0.05 eV on a centre and 1 point on a share nine times in ten, but another choice of orbitals often changes a share by 10 to 60% of itself, and typically moves a centre by 0.1 eV, or by 0.3 for an early metal's d and 0.7 for a metal's p."}, "notes": ["Our DFT code projects the states on free atoms' orbitals, made orthogonal by Löwdin's method, and our own script averages over energy, so counts and shares are approximate.", "A shell's centre is the mean energy of the middle 80% of its filled states, over all its element's atoms, and its marks are the means around their 10% and 90% points. Its count includes its share of the bonds, so a formally empty shell has one too.", "Energies are from the Fermi level, and states are counted down to −17 eV. A shell may have gaps between its marks, so its centre is a mean and needn't be a level. Weight in a distant band can pull a mark far out, and the centre too.", "Densities of states are of both spins, and are converged to about 5%, except beside narrow peaks and in dips. Those at the Fermi level are averaged over about 0.1 eV, so beside a steep edge they take in its tail.", "The rest of the states lies in shells that aren't named, such as most elements' outer s, or in no orbital, as between the atoms. Most metals' empty p shells aren't projected on, so their neighbours' counts and shares take in part of that weight.", "These states are calculated without spin–orbit coupling, which would split Ta 5d."], "values": {"filled_shells": {"Ta 5d": {"electrons_per_atom": 3.9, "centre_eV": -1.66, "lower_mark_eV": -3.3, "upper_mark_eV": -0.3}, "Nb 4d": {"electrons_per_atom": 4.3, "centre_eV": -1.66, "lower_mark_eV": -3.4, "upper_mark_eV": -0.3}}, "states_at_the_fermi_level_per_eV_per_atom": 1.33, "mean_states_per_eV_per_atom_in_ranges_from_the_fermi_level": {"−1.5 to 0 eV": 1.54, "−0.3 to 0 eV": 1.73, "0 to 0.3 eV": 1.13, "0 to 1.5 eV": 0.63}, "shares_at_the_fermi_level_percent": {"Nb 4d": 60, "Ta 5d": 26, "the rest": 15}, "states_at_the_fermi_level_per_eV_per_atom_of_its_element": {"Ta 5d": 1.13, "Nb 4d": 1.14}}, "structure": {"cell": {"a": 13.609, "b": 4.672, "c": 5.731, "beta": 98.17}, "sites": [["Ta", "2a", 0, 0, 0], ["Ta", "4i", 0.1992, 0, 0.3955], ["Nb", "2c", 0, 0, 0.5], ["Nb", "4i", 0.2008, 0, 0.8951], ["Nb", "4i", 0.4001, 0, 0.2993], ["Nb", "4i", 0.3996, 0, 0.7988]], "relaxed_in": "r²SCAN", "starting_structure": "a calculated one from the Alexandria database"}, "ground_state": {"method": "r²SCAN", "program": "our DFT code", "energy_above_hull_meV_per_atom": 5, "magnetic_order": "none"}, "notes_on_the_results": {"notes": ["Within 1.5 eV of the Fermi level the density of states, per eV and atom and averaged over about 0.1 eV, is highest (2.14) at −1.45 eV. It stays above half of that from −1.73 to +0.18 eV. Within 1.5 eV of the Fermi level it is lowest (0.37) at +1.05 eV."]}, "run_times": {"this_property": ["Our DFT code, r²SCAN single point with density of states (10 atoms, 384 k-points, 2,700-point k-mesh for the density of states): 40 s on 16 vCPUs (AMD EPYC)."]}}